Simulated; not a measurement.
{"formula": "Sc2Ge2O7", "space_group": "Fd-3m", "property": "shifts of the vibrations at Γ with pressure", "method": {"name": "harmonic modes at Γ, from force constants by perturbation theory in r²SCAN, in cells with 2% less and more volume, with the shape and atoms relaxed", "program": "The DFT code, with our own scripts for the modes and their slopes", "known_error": "In our tests on 14 insulators without moments, half of 62 measured slopes, all under 10 cm⁻¹ per GPa, were met within 0.4, and nine in ten within 1.1."}, "notes": ["A Grüneisen parameter is −d ln ν/d ln V, and a slope is that times the frequency over the bulk modulus, both at zero pressure and 0 K.", "A line whose frequency is imaginary or zero is given no shift.", "In our tests, two codes' Grüneisen parameters differed by up to 0.15 for lines above 170 cm⁻¹, and mostly by up to 0.4 for those from 90 to 150, and none under 90 was compared. For a line near 90 cm⁻¹ that pressure softens fast, they were −5.9 and −4.4.", "Polar modes are taken at their transverse frequencies.", "A negative frequency is an imaginary one.", "The remaining notes are on the crystal's structure and ground state.", "The gap in r²SCAN is typically 20 to 30% too narrow, by our tests."], "caution": "Some of these results are doubtful; see the notes after them.", "values": {"highest_mode_slope_cm-1_per_GPa": null, "highest_mode_gruneisen_parameter": null, "least_gruneisen_parameter_of_modes_from_50_cm-1": null, "modes": [{"frequency_cm-1": -23, "symmetry": "T2u", "allowed_in": "neither Raman nor infrared", "gruneisen_parameter": null, "slope_cm-1_per_GPa": null, "kinetic_energy_and_motion": "Sc 97%"}, {"frequency_cm-1": 135, "symmetry": "T1u", "allowed_in": "infrared", "gruneisen_parameter": null, "slope_cm-1_per_GPa": null, "kinetic_energy_and_motion": "Sc 61%, Ge 24%, O 15%"}, {"frequency_cm-1": 160, "symmetry": "Eu", "allowed_in": "neither Raman nor infrared", "gruneisen_parameter": null, "slope_cm-1_per_GPa": null, "kinetic_energy_and_motion": "Sc 71%, Ge 27%"}, {"frequency_cm-1": 221, "symmetry": "T2u", "allowed_in": "neither Raman nor infrared", "gruneisen_parameter": null, "slope_cm-1_per_GPa": null, "kinetic_energy_and_motion": "Ge 87%"}, {"frequency_cm-1": 236, "symmetry": "T1u", "allowed_in": "infrared", "gruneisen_parameter": null, "slope_cm-1_per_GPa": null, "kinetic_energy_and_motion": "Sc 71%"}, {"frequency_cm-1": 253, "symmetry": "Eu", "allowed_in": "neither Raman nor infrared", "gruneisen_parameter": null, "slope_cm-1_per_GPa": null, "kinetic_energy_and_motion": "O 60%, Ge 24%, Sc 17%"}, {"frequency_cm-1": 261, "symmetry": "T1g", "allowed_in": "neither Raman nor infrared", "gruneisen_parameter": null, "slope_cm-1_per_GPa": null, "kinetic_energy_and_motion": "O 100%"}, {"frequency_cm-1": 278, "symmetry": "T1u", "allowed_in": "infrared", "gruneisen_parameter": null, "slope_cm-1_per_GPa": null, "kinetic_energy_and_motion": "Ge 58%, O 37%"}, {"frequency_cm-1": 335, "symmetry": "T2g", "allowed_in": "Raman", "gruneisen_parameter": null, "slope_cm-1_per_GPa": null, "kinetic_energy_and_motion": "O 100%"}, {"frequency_cm-1": 347, "symmetry": "A2u", "allowed_in": "neither Raman nor infrared", "gruneisen_parameter": null, "slope_cm-1_per_GPa": null, "kinetic_energy_and_motion": "Ge 89%"}, {"frequency_cm-1": 356, "symmetry": "T2u", "allowed_in": "neither Raman nor infrared", "gruneisen_parameter": null, "slope_cm-1_per_GPa": null, "kinetic_energy_and_motion": "O 89%"}, {"frequency_cm-1": 388, "symmetry": "Eg", "allowed_in": "Raman", "gruneisen_parameter": null, "slope_cm-1_per_GPa": null, "kinetic_energy_and_motion": "O 100%"}, {"frequency_cm-1": 388, "symmetry": "T1u", "allowed_in": "infrared", "gruneisen_parameter": null, "slope_cm-1_per_GPa": null, "kinetic_energy_and_motion": "O 88%"}, {"frequency_cm-1": 421, "symmetry": "T1u", "allowed_in": "infrared", "gruneisen_parameter": null, "slope_cm-1_per_GPa": null, "kinetic_energy_and_motion": "O 53%, Ge 28%, Sc 20%"}, {"frequency_cm-1": 464, "symmetry": "T2g", "allowed_in": "Raman", "gruneisen_parameter": null, "slope_cm-1_per_GPa": null, "kinetic_energy_and_motion": "O 100%"}, {"frequency_cm-1": 481, "symmetry": "A2u", "allowed_in": "neither Raman nor infrared", "gruneisen_parameter": null, "slope_cm-1_per_GPa": null, "kinetic_energy_and_motion": "Sc 82%"}, {"frequency_cm-1": 490, "symmetry": "T1u", "allowed_in": "infrared", "gruneisen_parameter": null, "slope_cm-1_per_GPa": null, "kinetic_energy_and_motion": "O 67%, Ge 28%; stretches Ge–O"}, {"frequency_cm-1": 504, "symmetry": "Eu", "allowed_in": "neither Raman nor infrared", "gruneisen_parameter": null, "slope_cm-1_per_GPa": null, "kinetic_energy_and_motion": "Ge 49%, O 39%; stretches Ge–O"}, {"frequency_cm-1": 570, "symmetry": "A2u", "allowed_in": "neither Raman nor infrared", "gruneisen_parameter": null, "slope_cm-1_per_GPa": null, "kinetic_energy_and_motion": "O 84%"}, {"frequency_cm-1": 570, "symmetry": "A1g", "allowed_in": "Raman", "gruneisen_parameter": null, "slope_cm-1_per_GPa": null, "kinetic_energy_and_motion": "O 100%"}, {"frequency_cm-1": 590, "symmetry": "T2g", "allowed_in": "Raman", "gruneisen_parameter": null, "slope_cm-1_per_GPa": null, "kinetic_energy_and_motion": "O 100%"}, {"frequency_cm-1": 607, "symmetry": "T1g", "allowed_in": "neither Raman nor infrared", "gruneisen_parameter": null, "slope_cm-1_per_GPa": null, "kinetic_energy_and_motion": "O 100%; stretches Ge–O"}, {"frequency_cm-1": 694, "symmetry": "T1u", "allowed_in": "infrared", "gruneisen_parameter": null, "slope_cm-1_per_GPa": null, "kinetic_energy_and_motion": "O 93%; stretches Ge–O"}, {"frequency_cm-1": 806, "symmetry": "T2u", "allowed_in": "neither Raman nor infrared", "gruneisen_parameter": null, "slope_cm-1_per_GPa": null, "kinetic_energy_and_motion": "O 96%; stretches Ge–O"}, {"frequency_cm-1": 841, "symmetry": "T2g", "allowed_in": "Raman", "gruneisen_parameter": null, "slope_cm-1_per_GPa": null, "kinetic_energy_and_motion": "O 100%; stretches Ge–O"}], "bulk_modulus_GPa": 235}, "structure": {"origin_choice": 2, "cell": {"a": 9.607}, "sites": [["Sc", "16c", 0, 0, 0], ["Ge", "16d", 0.5, 0.5, 0.5], ["O", "8a", 0.125, 0.125, 0.125], ["O", "48f", 0.4181, 0.125, 0.125]], "relaxed_in": "r²SCAN", "starting_structure": "a calculated one from the Materials Project"}, "ground_state": {"method": "r²SCAN", "program": "dft", "energy_above_hull_meV_per_atom": 0, "magnetic_order": "none"}, "notes_on_the_results": {"notes": ["An imaginary frequency means that in r²SCAN the crystal would distort along that vibration. Moving the atoms along the vibration at 23i cm⁻¹ would lower the space group to I-42d, R32 or Ima2, or further, depending on how its components are combined.", "No shift counts as a value, since the structure is unstable as calculated.", "Its harmonic spectrum, by frozen waves, has a mode of 23i cm⁻¹ at Γ, so the crystal may distort at 0 K, and all of this is for the undistorted structure."]}, "run_times": {"this_property": ["r²SCAN relaxation in a fixed cell, 3 runs (22 atoms, 6×6×6 k-mesh): from 6 s (1 step) to 9 s (3 steps) on 16 vCPUs (AMD EPYC), summing to 23 s.", "r²SCAN DFPT Γ-point phonons with their ground state, 3 runs (22 atoms, 4×4×4 k-mesh): 22 to 34 s each on 16 vCPUs, summing to 81 s.", "Together these used 28 vCPU-minutes."]}}